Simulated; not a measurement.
{"material": "amorphous SiO₂/largely crystalline HfO₂ with an oxide layer of 75% Yb and 25% Ti", "family": "dipole layers between amorphous silica and largely crystalline hafnia", "design": {"dopant": "Ti", "codopant": "Yb", "share": 75}, "added_cations_1e14_per_cm2": {"Ti": 1.81, "Yb": 5.44}, "method": "Learned potentials made this structure. NEP89 quenched the two films, and PET-MAD relaxed them, and then, with every mass set to 25 u, melted the middle of the stack at 5000 K, held it at 3200 K for 4.5 ps, cooled it to 1400 K in 9 ps and then to 100 K, and relaxed it. r²SCAN in VASP at 420 eV (PAW, Γ point, dipole correction) then relaxed it for up to 12 steps, towards 0.12 eV/Å. Atoms tagged 0 stayed where the potentials put them, and those tagged 2 moved as one body. A threshold shift is the vacuum step of a blank, which is the same stack with a layer of HfO₂, less this stack's. The learned potential is poor for open 4f shells, so it melted Lu in place of Yb, and only the DFT relaxation tells the two apart. There Yb is trivalent, with its 4f electrons held in the core, so their levels are left out of the gap. Our DFT code has no PAW file of Eu, Gd or Yb with 4f in the core, so VASP calculated these cells. The undoped ones are our DFT code's.", "check_against_measurements": "This method missed its check: for six elements, differences between mean shifts were 0.32 V off, where 0.25 was allowed and predicting no change gives 0.44. That supports a large change's direction, and not its size. The other quantities are unchecked. Measured with Ti alone, in other stacks: about +0.25 V for 1 nm of its oxide (Maeng et al., Applied Physics Letters 96, 082905, 2010). No measured shift was compared for Yb.", "limits": "There is no silicon channel, gate metal or fixed charge, and the layer was put at the interface by hand. The potentials have no explicit long-range electrostatics. PET-MAD's energies favour large dipoles more than r²SCAN's do, so it probably exaggerates differences between layers. The slab's free faces can set its gap. The melt's height is fixed by an assumed volume for each oxide, which the added thickness mostly repeats.", "note": "This is one small glass. Its step scatters from glass to glass by 0.6 to 1.2 V, depending on the layer, so only the mean of many is a prediction. A state's shares are of its weight inside VASP's PAW spheres, and another division would give other shares.", "zero_of_the_shifts": "The blank only adds HfO₂ to HfO₂, which should shift nothing, yet its vacuum step lies 0.26 ± 0.05 V from that of the stack with no layer, for an unknown cause. So the zero of these shifts is unsure by about that much, and those from the blank were mostly more negative than the measured ones. This layer's mean shift is negative from the blank and positive from the stack with no layer, so the calculation doesn't show which way it moves a threshold.", "threshold_shift_of_all_cells_V": {"mean": -0.137, "standard_error": 0.068, "cells": 126, "mean_from_the_stack_with_no_layer": 0.123}, "r2SCAN": {"vacuum_step_hafnia_less_silica_eV": -2.118, "slab_gap_eV": 3.339, "highest_filled_state_shares": {"O": 0.93, "Si": 0.02, "Hf": 0.0, "Yb": 0.05, "Ti": 0.0}, "lowest_empty_state_shares": {"O": 0.1, "Si": 0.0, "Hf": 0.05, "Yb": 0.01, "Ti": 0.84}, "threshold_shift_V": 0.617, "largest_force_left_eV_per_angstrom": 0.37, "dopants": {"Ti": {"effective_coordination_number": 4.52, "oxygen_bond_angstrom": 1.883, "share_of_its_oxygens_on_Si": 0.4, "share_of_its_oxygens_on_Hf": 0.7}, "Yb": {"effective_coordination_number": 4.97, "oxygen_bond_angstrom": 2.164, "share_of_its_oxygens_on_Si": 0.56, "share_of_its_oxygens_on_Hf": 0.52}}, "Si_O_Si_bridges": 40, "oxygens_on_one_Si": 16, "O_O_bonds": 0}, "structure_from_the_learned_potentials": {"cell_angstrom": [10.5, 10.5, 29.0], "elements": "O Si O O O O Si O O O Si O O O Si O O Si O Si O Si O O O Si O Si Si O Si Si O O O O Si O O O O O Si O O O O O Si Si Si Si O O O O O O O O Si O O Si Si Si O O Si O Si O O Hf O Hf Hf Hf Hf O Hf O Hf Hf O O Hf O Hf O Hf O Hf O O Hf O O O Hf O Hf O O O O O O O O O O Hf O O O O O O O O O O O Hf Hf Hf O Hf O O Hf O O O O Hf O Hf O Hf O O O Yb Ti O Yb O O O O O Yb Ti O O O O Yb O O O Yb Yb", "tags": "010100001001101001000101011101000010001111011110110101011011111010010011112211221221121212112222111112212221122121222111122212211112121112222121111111111111111111111", "positions_angstrom": [[2.121, 7.28, 5.233], [5.784, 8.977, 9.884], [10.264, 1.556, 7.968], [9.585, 8.933, 18.187], [2.691, 8.242, 7.722], [8.355, 8.876, 6.787], [4.831, 10.38, 6.116], [0.05, 10.174, 6.007], [5.956, 7.901, 13.581], [6.27, 8.581, 8.355], [0.687, 0.964, 6.744], [2.746, 7.967, 12.322], [1.429, 2.432, 9.865], [10.127, 7.461, 5.604], [3.117, 7.764, 10.788], [0.096, 8.623, 8.019], [5.405, 4.219, 6.382], [6.122, 4.473, 9.585], [1.073, 3.748, 7.572], [0.381, 2.865, 8.727], [3.674, 9.359, 5.538], [9.526, 2.892, 12.902], [3.021, 3.514, 5.709], [9.879, 5.836, 11.062], [0.8, 4.905, 5.249], [5.27, 6.607, 14.271], [4.136, 4.24, 16.557], [6.185, 0.939, 16.457], [0.868, 6.426, 5.816], [6.37, 2.924, 9.243], [1.425, 3.586, 5.997], [3.498, 0.993, 8.339], [4.831, 1.484, 5.642], [4.603, 10.494, 7.709], [6.15, 0.005, 10.245], [6.742, 6.724, 6.625], [9.913, 8.779, 6.557], [4.023, 2.496, 7.941], [3.445, 0.992, 9.977], [1.131, 0.259, 11.492], [6.523, 7.999, 10.967], [8.574, 3.699, 11.835], [6.857, 8.356, 6.869], [5.145, 4.155, 10.944], [4.069, 6.433, 10.734], [9.721, 3.759, 9.408], [7.539, 5.175, 9.947], [1.055, 6.288, 7.435], [4.222, 5.247, 11.763], [8.945, 4.613, 10.542], [1.317, 7.613, 8.325], [9.705, 6.588, 12.51], [0.813, 2.128, 5.594], [0.049, 7.951, 12.652], [2.126, 0.716, 7.486], [9.398, 3.459, 14.419], [7.582, 0.185, 16.676], [6.137, 9.443, 5.873], [8.045, 9.376, 12.676], [1.738, 7.499, 9.884], [2.06, 1.393, 10.953], [4.995, 10.318, 16.641], [5.036, 5.438, 13.154], [5.452, 5.758, 6.996], [7.169, 8.082, 12.465], [3.242, 7.932, 6.204], [4.287, 6.706, 6.389], [4.151, 8.823, 10.087], [4.372, 2.923, 6.398], [5.309, 5.519, 8.602], [2.088, 3.493, 12.848], [3.82, 6.992, 14.894], [2.092, 1.507, 15.424], [7.448, 6.431, 17.355], [2.532, 3.358, 21.746], [4.282, 4.772, 22.232], [4.238, 5.604, 18.268], [9.445, 3.745, 19.64], [4.281, 10.02, 22.246], [6.036, 5.884, 21.952], [5.701, 8.171, 19.739], [9.53, 3.355, 21.75], [0.781, 4.77, 22.232], [2.383, 8.46, 19.565], [6.118, 1.932, 15.222], [2.531, 0.632, 21.95], [9.321, 7.874, 19.79], [4.28, 8.646, 23.717], [1.297, 0.028, 16.308], [7.778, 3.397, 23.705], [2.337, 3.29, 16.3], [7.455, 7.21, 19.381], [9.532, 2.104, 23.334], [2.531, 8.606, 21.762], [4.278, 3.4, 23.703], [0.783, 10.018, 22.246], [8.096, 7.938, 16.3], [10.18, 0.626, 17.384], [2.436, 1.953, 17.935], [0.882, 5.917, 17.929], [8.276, 2.123, 19.297], [7.784, 4.77, 22.236], [0.781, 6.204, 23.763], [8.086, 9.758, 20.131], [4.282, 0.961, 23.762], [6.029, 3.36, 21.748], [6.029, 8.608, 21.762], [0.777, 4.57, 20.134], [10.156, 9.842, 15.133], [0.782, 0.96, 23.764], [0.784, 3.399, 23.703], [2.528, 9.683, 17.9], [2.532, 7.351, 23.341], [4.509, 4.606, 20.004], [7.787, 6.204, 23.766], [9.531, 0.627, 21.955], [6.034, 0.633, 21.952], [0.8, 7.244, 19.59], [9.38, 5.818, 18.555], [6.2, 4.712, 18.051], [0.742, 9.846, 20.146], [9.533, 5.882, 21.948], [9.53, 8.604, 21.761], [4.282, 6.205, 23.761], [6.062, 3.212, 19.568], [7.78, 10.018, 22.248], [6.032, 2.108, 23.333], [8.289, 4.915, 16.27], [2.253, 3.043, 19.672], [6.157, 5.988, 15.485], [2.24, 3.901, 14.39], [2.532, 2.109, 23.332], [4.224, 2.179, 19.906], [2.53, 5.884, 21.947], [5.88, 1.948, 17.805], [2.427, 4.552, 18.287], [9.643, 0.516, 19.28], [7.782, 0.959, 23.767], [9.533, 7.35, 23.341], [0.782, 8.646, 23.717], [6.034, 7.353, 23.343], [4.359, 9.729, 19.962], [7.777, 8.644, 23.719], [0.491, 6.486, 16.099], [5.472, 1.812, 10.71], [9.907, 4.891, 15.409], [2.724, 7.07, 17.819], [3.837, 8.462, 16.419], [2.71, 4.768, 12.063], [8.104, 6.745, 12.714], [9.131, 1.387, 12.871], [2.141, 9.005, 15.301], [5.464, 7.364, 17.774], [4.071, 0.727, 18.415], [8.945, 9.535, 16.482], [0.574, 3.178, 12.425], [4.073, 7.149, 19.951], [0.399, 2.128, 19.701], [7.67, 4.462, 20.214], [10.007, 10.048, 12.843], [2.922, 2.22, 12.126], [10.416, 5.748, 13.728], [0.459, 4.045, 16.794], [1.716, 7.331, 14.021], [6.167, 3.882, 15.99]]}, "structure_after_r2SCAN": {"cell_angstrom": [10.5, 10.5, 29.0], "elements": "O Si O O O O Si O O O Si O O O Si O O Si O Si O Si O O O Si O Si Si O Si Si O O O O Si O O O O O Si O O O O O Si Si Si Si O O O O O O O O Si O O Si Si Si O O Si O Si O O Hf O Hf Hf Hf Hf O Hf O Hf Hf O O Hf O Hf O Hf O Hf O O Hf O O O Hf O Hf O O O O O O O O O O Hf O O O O O O O O O O O Hf Hf Hf O Hf O O Hf O O O O Hf O Hf O Hf O O O Yb Ti O Yb O O O O O Yb Ti O O O O Yb O O O Yb Yb", "tags": "010100001001101001000101011101000010001111011110110101011011111010010011112211221221121212112222111112212221122121222111122212211112121112222121111111111111111111111", "positions_angstrom": [[2.121, 7.28, 5.233], [5.775, 8.985, 9.844], [10.264, 1.556, 7.968], [10.04, 9.166, 17.632], [2.691, 8.242, 7.722], [8.355, 8.876, 6.787], [4.831, 10.38, 6.116], [0.05, 10.174, 6.007], [5.87, 8.019, 13.505], [6.27, 8.581, 8.355], [0.687, 0.964, 6.744], [2.859, 7.981, 12.249], [1.489, 2.436, 9.804], [10.127, 7.461, 5.604], [3.14, 7.768, 10.707], [0.096, 8.623, 8.019], [5.405, 4.219, 6.382], [6.117, 4.438, 9.518], [1.073, 3.748, 7.572], [0.381, 2.865, 8.727], [3.674, 9.359, 5.538], [9.454, 2.886, 12.691], [3.021, 3.514, 5.709], [9.794, 5.933, 10.931], [0.8, 4.905, 5.249], [5.351, 6.585, 14.084], [4.453, 4.24, 15.971], [6.559, 1.083, 15.848], [0.868, 6.426, 5.816], [6.43, 2.898, 9.194], [1.425, 3.586, 5.997], [3.498, 0.993, 8.339], [4.831, 1.484, 5.642], [4.603, 10.494, 7.709], [6.188, -0.003, 10.194], [6.742, 6.724, 6.625], [9.913, 8.779, 6.557], [4.023, 2.496, 7.941], [3.523, 1.027, 9.992], [1.23, 0.22, 11.358], [6.504, 8.025, 10.939], [8.448, 3.863, 11.839], [6.857, 8.356, 6.869], [5.081, 4.097, 10.829], [4.039, 6.404, 10.61], [9.714, 3.723, 9.448], [7.503, 5.19, 9.856], [1.055, 6.288, 7.435], [4.223, 5.231, 11.645], [8.897, 4.659, 10.479], [1.317, 7.613, 8.325], [9.634, 6.63, 12.402], [0.813, 2.128, 5.594], [0.04, 7.953, 12.552], [2.126, 0.716, 7.486], [9.503, 3.229, 14.288], [7.957, 0.354, 16.144], [6.137, 9.443, 5.873], [7.992, 9.462, 12.691], [1.726, 7.509, 9.883], [2.122, 1.414, 10.892], [5.379, 10.48, 16.094], [5.168, 5.434, 12.958], [5.452, 5.758, 6.996], [7.132, 8.171, 12.431], [3.242, 7.932, 6.204], [4.287, 6.706, 6.389], [4.149, 8.839, 10.014], [4.372, 2.923, 6.398], [5.309, 5.519, 8.602], [1.914, 3.568, 12.711], [3.916, 6.854, 14.779], [2.663, 1.671, 15.05], [7.8, 6.586, 16.857], [2.948, 3.63, 21.125], [4.698, 5.044, 21.611], [4.617, 5.834, 17.745], [9.868, 3.923, 18.884], [4.698, 10.291, 21.624], [6.452, 6.156, 21.33], [6.075, 8.423, 19.144], [9.946, 3.626, 21.129], [1.198, 5.042, 21.611], [2.758, 8.704, 19.015], [6.462, 2.03, 14.574], [2.947, 0.904, 21.328], [9.684, 8.081, 19.204], [4.696, 8.917, 23.096], [1.683, 0.224, 15.821], [8.194, 3.669, 23.083], [2.638, 3.447, 15.993], [7.794, 7.458, 18.828], [9.948, 2.375, 22.713], [2.947, 8.878, 21.141], [4.694, 3.672, 23.082], [1.199, 10.29, 21.624], [8.512, 8.056, 15.791], [10.598, 0.878, 16.848], [2.728, 2.09, 17.522], [1.284, 6.09, 17.632], [8.661, 2.332, 18.687], [8.2, 5.042, 21.614], [1.197, 6.476, 23.142], [8.482, 10.009, 19.526], [4.698, 1.233, 23.141], [6.445, 3.632, 21.127], [6.445, 8.879, 21.141], [1.163, 4.827, 19.512], [10.508, 10.088, 14.63], [1.198, 1.232, 23.142], [1.2, 3.67, 23.081], [2.951, 9.908, 17.353], [2.948, 7.623, 22.72], [4.922, 4.884, 19.469], [8.203, 6.476, 23.144], [9.948, 0.899, 21.333], [6.45, 0.904, 21.33], [1.175, 7.506, 19.169], [9.748, 6.223, 18.057], [6.493, 4.905, 17.526], [1.19, 10.127, 19.551], [9.949, 6.154, 21.326], [9.946, 8.875, 21.139], [4.698, 6.477, 23.14], [6.484, 3.455, 18.999], [8.196, 10.289, 21.626], [6.448, 2.38, 22.711], [8.623, 4.948, 15.981], [2.606, 3.235, 19.162], [6.456, 6.056, 15.147], [1.726, 3.996, 14.277], [2.949, 2.38, 22.71], [4.658, 2.453, 19.291], [2.946, 6.156, 21.326], [6.299, 2.168, 17.149], [2.877, 4.728, 17.775], [10.045, 0.744, 18.724], [8.198, 1.231, 23.146], [9.949, 7.622, 22.72], [1.198, 8.917, 23.096], [6.45, 7.625, 22.722], [4.752, 9.988, 19.388], [8.193, 8.916, 23.097], [0.948, 6.312, 15.723], [5.639, 1.8, 10.726], [10.248, 4.7, 15.16], [3.044, 7.288, 17.398], [4.177, 8.648, 15.906], [2.717, 4.846, 12.118], [8.051, 6.834, 12.666], [9.071, 1.409, 12.368], [2.383, 9.09, 14.92], [5.811, 7.591, 17.219], [4.472, 0.968, 17.836], [9.301, 9.685, 15.958], [0.454, 3.281, 12.127], [4.484, 7.388, 19.403], [0.764, 2.346, 19.241], [8.123, 4.679, 19.578], [10.0, 10.065, 12.484], [2.801, 2.294, 12.132], [10.305, 5.695, 13.546], [0.592, 4.058, 16.906], [1.76, 7.345, 13.867], [6.542, 3.932, 15.504]]}, "run_times": ["melt and quench of 2 cells with the learned potential PET-MAD, 64 runs (165 atoms): 2,220 to 6,643 s each on 4 vCPUs (AMD EPYC, Intel Xeon).", "r²SCAN relaxation in VASP, 127 runs (165 atoms): 1,233 to 15,288 s each on 16 vCPUs (AMD EPYC, Intel Xeon).", "HSE06 single point in VASP, 4 runs (165 atoms): 1,239 to 1,842 s each on 16 vCPUs (AMD EPYC, Intel Xeon)."]}